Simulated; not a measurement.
{"formula": "Tm2CuB4O10", "space_group": "P2_1/c", "property": "phonon spectrum", "method": {"name": "harmonic phonons by finite displacements in r²SCAN", "program": "Our DFT code for the forces and phonopy 4.13 for the interpolation, with our own scripts for the force constants and sums", "known_error": "In our tests of r²SCAN on magnetic insulators, mostly with a U, the highest optical frequency at Γ, without any longitudinal shift, was typically 1% from the measured one and at worst 35% (17 crystals), and the entropy, which lacks the spins' part, up to 22% too low (4)."}, "notes": ["The force constants are from frozen waves at 8 distinct wavevectors, on a superlattice that is at least 9 Å across.", "The LO–TO splitting is from Born charges and ε∞ found by perturbation theory in our DFT code with PBEsol+U, on the crystal as relaxed in PBEsol+U, with a U of 7 eV on Cu, so the longitudinal modes and the highest frequency are less sure than the rest.", "The optical frequencies at Γ are without the shift of the longitudinal modes.", "On a superlattice under 10 Å across the displacements may be off by 5% or more, since it has few of the long waves on which they rest.", "The sums over the modes are given whether or not the crystal survives to each temperature, and leave out anharmonicity, thermal expansion and the spins' part.", "The sums also lack the part of the 4f electrons that are held in the core.", "An instability between the calculated wavevectors could be missed, as could a weak one to a uniform strain.", "The Debye temperature is that of a Debye spectrum with the same mean frequency, and can lie far from the usual one, which rests on the sound waves.", "The dispersion's lines are in the reciprocal axes of the conventional cell, and run from Γ up to the wave that doubles the primitive cell. A point with * is interpolated, which is least sure for the lowest branches, and can make a real mode imaginary. At ζ = 0 the longitudinal modes have their shift for that direction. On a superlattice under 10 Å across, a low mode with * can be off by half or more, as one was in our test of HfVGe. Only the lowest and the highest modes are listed, and … stands for the rest.", "Wavevectors q are in the reciprocal axes of the conventional cell.", "Our tests of these vibrations against measurement had no crystal with a partly filled 4f shell in the core.", "The remaining notes are on the crystal's structure and ground state.", "Tm is calculated as trivalent, with its 4f electrons held in the core, so their moment and levels are left out. Its PAW file is pslibrary's, regenerated with an added f projector that was set by agreement with VASP.", "Tm's empty 4f level may really lie below the conduction band, and narrow the gap.", "r²SCAN can choose the wrong magnetic order, or give one to a crystal that really has none."], "caution": "The crystal's structure or ground state is in some doubt; see the notes after the results.", "values": {"has_imaginary_modes": false, "highest_frequency_cm-1": 1292, "optical_frequencies_at_gamma_cm-1": [88, 98, 107, 110, 112, 118, 151, 155, 155, 159, 170, 177, 186, 200, 206, 207, 211, 224, 238, 244, 248, 265, 278, 286, 299, 314, 322, 326, 335, 355, 363, 369, 374, 399, 408, 409, 417, 423, 425, 425, 467, 469, 474, 476, 484, 493, 507, 509, 509, 537, 577, 581, 585, 592, 605, 615, 626, 632, 648, 650, 654, 672, 675, 683, 703, 722, 723, 726, 732, 746, 769, 777, 781, 788, 809, 814, 823, 823, 827, 875, 875, 903, 939, 951, 962, 964, 994, 995, 1013, 1015, 1029, 1034, 1044, 1050, 1067, 1088, 1104, 1114, 1124], "highest_longitudinal_frequency_at_gamma_cm-1": 1276, "frequencies_at_zone_boundary_cm-1": {"q = (0, 0, 1/2)": [68, 68, 73, 73, 103, 103, 114, 114, 135, 135, 140, 140, 163, 163, 174, 174, 206, 206, 213, 213, 227, 227, 265, 265, 274, 274, 285, 285, 322, 322, 352, 352, 354, 354, 378, 378, 395, 395, 416, 416, 420, 420, 437, 437, 452, 452, 492, 492, 504, 504, 518, 518, 549, 549, 596, 596, 606, 606, 617, 617, 623, 623, 652, 652, 680, 680, 703, 703, 720, 720, 730, 730, 759, 759, 780, 780, 783, 783, 827, 827, 886, 886, 896, 896, 910, 910, 948, 948, 999, 999, 1021, 1021, 1027, 1027, 1041, 1041, 1061, 1061, 1098, 1098, 1118, 1118], "q = (0, 1/2, 0)": [70, 70, 86, 86, 104, 104, 118, 118, 137, 137, 143, 143, 169, 169, 181, 181, 202, 202, 210, 210, 229, 229, 258, 258, 278, 278, 305, 305, 318, 318, 340, 340, 351, 351, 355, 355, 401, 401, 416, 416, 432, 432, 443, 443, 470, 470, 478, 478, 506, 506, 530, 530, 538, 538, 572, 572, 597, 597, 624, 624, 640, 640, 654, 654, 679, 679, 703, 703, 713, 713, 736, 736, 768, 768, 786, 786, 818, 818, 823, 823, 840, 840, 870, 870, 930, 930, 958, 958, 988, 988, 1008, 1008, 1037, 1037, 1039, 1039, 1064, 1064, 1111, 1111, 1119, 1119], "q = (0, 1/2, 1/2)": [81, 81, 91, 91, 107, 107, 111, 111, 138, 138, 149, 149, 167, 167, 168, 168, 196, 196, 211, 211, 250, 250, 253, 253, 281, 281, 308, 308, 320, 320, 324, 324, 347, 347, 378, 378, 396, 396, 416, 416, 418, 418, 445, 445, 480, 480, 486, 486, 486, 486, 513, 513, 553, 553, 589, 589, 594, 594, 631, 631, 636, 636, 638, 638, 661, 661, 722, 722, 727, 727, 734, 734, 748, 748, 779, 779, 795, 795, 838, 838, 870, 870, 902, 902, 909, 909, 939, 939, 980, 980, 1022, 1022, 1036, 1036, 1044, 1044, 1058, 1058, 1113, 1113, 1113, 1113], "q = (1/2, 1/2, 0)": [89, 89, 112, 112, 120, 120, 130, 130, 134, 134, 148, 148, 163, 163, 193, 193, 210, 210, 218, 218, 247, 247, 262, 262, 265, 265, 295, 295, 310, 310, 327, 327, 332, 332, 364, 364, 395, 395, 399, 399, 435, 435, 440, 440, 467, 467, 484, 484, 514, 514, 532, 532, 555, 555, 568, 568, 591, 591, 619, 619, 648, 648, 660, 660, 682, 682, 698, 698, 704, 704, 734, 734, 752, 752, 761, 761, 781, 781, 819, 819, 830, 830, 880, 880, 923, 923, 949, 949, 968, 968, 988, 988, 995, 995, 1043, 1043, 1106, 1106, 1120, 1120, 1219, 1219], "q = (1/2, 0, 0)": [91, 92, 104, 105, 120, 121, 121, 131, 138, 142, 151, 155, 161, 166, 188, 194, 202, 203, 211, 227, 230, 232, 255, 261, 267, 273, 284, 301, 316, 319, 327, 327, 353, 360, 360, 365, 382, 390, 396, 409, 416, 436, 439, 463, 464, 477, 488, 495, 495, 496, 528, 528, 537, 561, 572, 580, 589, 596, 629, 636, 637, 651, 657, 665, 671, 680, 683, 701, 713, 714, 726, 726, 735, 744, 753, 766, 784, 795, 812, 823, 825, 831, 877, 887, 919, 927, 954, 955, 956, 970, 986, 986, 993, 997, 1030, 1070, 1088, 1118, 1124, 1127, 1143, 1292], "q = (1/2, 0, 1/2)": [93, 93, 112, 112, 118, 118, 132, 132, 140, 140, 145, 145, 163, 163, 197, 197, 211, 211, 219, 219, 238, 238, 245, 245, 278, 278, 306, 306, 316, 316, 321, 321, 350, 350, 357, 357, 381, 381, 415, 415, 420, 420, 448, 448, 457, 457, 488, 488, 511, 511, 529, 529, 544, 544, 588, 588, 600, 600, 613, 613, 635, 635, 660, 660, 677, 677, 697, 697, 710, 710, 723, 723, 746, 746, 763, 763, 782, 782, 822, 822, 881, 881, 887, 887, 902, 902, 919, 919, 949, 949, 999, 999, 1004, 1004, 1054, 1054, 1083, 1083, 1127, 1127, 1231, 1231], "q = (1/2, 1/2, 1/2)": [98, 98, 111, 111, 117, 117, 128, 128, 137, 137, 145, 145, 160, 160, 207, 207, 208, 208, 210, 210, 244, 244, 271, 271, 273, 273, 304, 304, 313, 313, 318, 318, 341, 341, 355, 355, 385, 385, 405, 405, 414, 414, 457, 457, 463, 463, 491, 491, 496, 496, 537, 537, 551, 551, 589, 589, 596, 596, 622, 622, 632, 632, 647, 647, 662, 662, 712, 712, 725, 725, 732, 732, 740, 740, 761, 761, 769, 769, 832, 832, 866, 866, 894, 894, 898, 898, 938, 938, 945, 945, 995, 995, 1003, 1003, 1061, 1061, 1068, 1068, 1174, 1174, 1188, 1188]}, "dispersion_cm-1": {"(ζ, 0, 0)": {"ζ = 0": [0, 0, 0, 88, 98, 107, 112, 112, 118, 152, 155, 155, 159, 177, 178, 186, 200, 206, "…", 1067, 1088, 1104, 1114, 1276], "ζ = 1/4*": [68, 69, 90, 100, 110, 111, 115, 119, 126, 146, 147, 158, 164, 169, 182, "…", 1087, 1106, 1115, 1133, 1284], "ζ = 1/2": [91, 92, 104, 105, 120, 121, 121, 131, 138, 142, 151, 155, 161, 166, 188, "…", 1118, 1124, 1127, 1143, 1292]}, "(0, ζ, 0)": {"ζ = 0": [0, 0, 0, 89, 98, 107, 110, 114, 118, 151, 155, 158, 159, 170, 177, 187, 200, "…", 1067, 1104, 1111, 1114, 1124], "ζ = 1/4*": [44, 49, 78, 81, 103, 106, 107, 110, 123, 146, 150, 153, 168, 169, 180, 180, "…", 1067, 1107, 1113, 1114, 1123], "ζ = 1/2": [70, 70, 86, 86, 104, 104, 118, 118, 137, 137, 143, 143, 169, 169, 181, 181, 202, 202, 210, 210, 229, 229, 258, 258, 278, 278, 305, 305, 318, 318, "…", 1037, 1037, 1039, 1039, 1064, 1064, 1111, 1111, 1119, 1119]}, "(0, 0, ζ)": {"ζ = 0": [0, 0, 0, 88, 98, 107, 112, 112, 118, 152, 155, 155, 159, 170, 177, 186, 200, 206, "…", 1067, 1088, 1104, 1114, 1125], "ζ = 1/4*": [38, 39, 68, 90, 96, 103, 106, 113, 126, 142, 144, 158, 160, 172, 174, "…", 1065, 1092, 1102, 1115, 1122], "ζ = 1/2": [68, 68, 73, 73, 103, 103, 114, 114, 135, 135, 140, 140, 163, 163, 174, 174, 206, 206, 213, 213, 227, 227, 265, 265, 274, 274, 285, 285, 322, 322, "…", 1027, 1027, 1041, 1041, 1061, 1061, 1098, 1098, 1118, 1118]}}, "density_of_states": {"bin_width_cm-1": 100, "percent_of_modes": [3, 13, 11, 10, 11, 8, 10, 11, 6, 7, 7, 3, 1]}, "mean_frequency_cm-1": 552, "mean_frequency_by_element_cm-1": {"Tm": 142, "Cu": 218, "B": 826, "O": 558}, "debye_temperature_of_the_mean_frequency_K": 1059, "widest_gap_cm-1": 0, "zero_point_energy_meV_per_atom": 102.7, "vibrational_free_energy_meV_per_atom": {"50 K": 103, "100 K": 102, "200 K": 96, "298 K": 86, "600 K": 25, "1000 K": -105}, "vibrational_entropy_J_per_K_mol_atoms": {"50 K": 0.6, "100 K": 2.7, "200 K": 7.8, "298 K": 12.7, "600 K": 25.4, "1000 K": 36.8}, "isochoric_heat_capacity_J_per_K_mol_atoms": {"50 K": 1.6, "100 K": 4.7, "200 K": 10.3, "298 K": 14.6, "600 K": 21.0, "1000 K": 23.3}, "isochoric_specific_heat_at_298_K_J_per_g_K": 0.411, "mean_on_site_force_constant_N_per_m": {"Tm": 259, "Cu": 229, "B": 478, "O": 349}, "rms_displacement_along_one_axis_at_298_K_Å": {"Tm": 0.058, "Cu": 0.067, "B": 0.059, "O": 0.065}, "rms_displacement_along_one_axis_at_0_K_Å": {"Tm": 0.029, "Cu": 0.039, "B": 0.048, "O": 0.049}, "rms_displacement_by_axis_at_298_K_Å": {"Tm": {"a": 0.062, "b": 0.057, "c": 0.054}, "Cu": {"a": 0.058, "b": 0.082, "c": 0.057}, "B": {"a": 0.058, "b": 0.062, "c": 0.058}, "O": {"a": 0.062, "b": 0.069, "c": 0.063}}}, "structure": {"cell": {"a": 4.524, "b": 7.174, "c": 9.255, "beta": 90.26}, "sites": [["Tm", "4e", 0.0021, 0.1031, 0.6652], ["Cu", "2a", 0, 0, 0], ["B", "4e", 0.463, 0.7306, 0.0799], ["B", "4e", 0.4695, 0.0977, 0.163], ["O", "4e", 0.214, 0.5899, 0.3338], ["O", "4e", 0.2306, 0.6089, 0.0406], ["O", "4e", 0.3215, 0.5894, 0.6384], ["O", "4e", 0.3373, 0.1641, 0.3014], ["O", "4e", 0.3539, 0.222, 0.048]], "relaxed_in": "r²SCAN", "starting_structure": "a measured one from the Crystallography Open Database"}, "ground_state": {"method": "r²SCAN", "program": "our DFT code", "energy_above_hull_meV_per_atom": 1, "magnetic_order_without_4f_moments": "ferromagnetic", "kind_of_order_is_decided_in_this_method": false}, "notes_on_the_results": {"notes": ["The zone's boundary is listed only where a wave doubles the cell. The softest mode there has 76% of its kinetic energy on Tm and 14% on O. Tm moves furthest.", "The spectrum has no gap wider than 6 cm⁻¹.", "The forces are those of its calculated ferromagnetic order at 0 K.", "The remaining notes are on the crystal's structure and ground state.", "The magnetic order is undecided, since the lowest states are too close to rank with confidence.", "The gap depends on the order: in r²SCAN and on the same k-points, another state, with opposed spins and no net moment, has a gap that is 0.06 eV wider.", "Without a U, the gap in r²SCAN of a compound with moments on an open d shell can be several times too narrow."]}, "run_times": {"this_property": ["Our DFT code, r²SCAN single point, 240 runs (spin-polarised): from 25 s (34 atoms, 96 k-points) to 2.0 min (68 atoms, 48 k-points) on 16 vCPUs, summing to 5.2 h.", "Our DFT code, PBEsol+U single point, 2 runs (34 atoms, 36 k-points, spin-polarised): 39 to 43 s each on 4 vCPUs (AMD EPYC).", "Our DFT code, PBEsol+U single point (34 atoms, 120 k-points, spin-polarised): 32 s on 16 vCPUs (AMD EPYC).", "Our DFT code, PBEsol+U search for the lowest filling of the orbitals (34 atoms, 8 k-points, spin-polarised, light settings): 17 s on 4 vCPUs (AMD EPYC).", "Our DFT code, PBEsol+U relaxation (34 atoms, 36 k-points, spin-polarised, 8 steps): 58 s on 16 vCPUs (AMD EPYC).", "Our DFT code, PBEsol+U single point with band energies, 3 runs (34 atoms, 120 k-points, spin-polarised): from 43 s (bands at 30 k-points) to 58 s (bands at 91 k-points) on 16 vCPUs (AMD EPYC), summing to 2.4 min.", "Our DFT code, PBEsol+U DFPT permittivity and Born charges with their ground state (34 atoms, 48 k-points, 96-point k-mesh for the field's response in a reduced basis, spin-polarised): 5.9 min on 16 vCPUs (AMD EPYC).", "phonopy, phonon spectrum and thermal properties from given force constants (34 atoms): 13 s on 4 vCPUs (AMD EPYC).", "phonopy, phonon density of states from given force constants (34 atoms): 6 s on 4 vCPUs (AMD EPYC).", "phonopy, phonon dispersion from given force constants (34 atoms): 2 s on 4 vCPUs (AMD EPYC).", "Together these used 86 vCPU-hours."]}}